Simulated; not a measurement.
{"formula": "Ti4NiAg", "space_group": "P4/mmm", "property": "relaxed structure and formation energy", "method": {"name": "r²SCAN", "program": "dft", "known_error": "On magnetic metals in our tests, it missed measured formation enthalpies by 0.08 eV per atom and volumes by 2% on average. Its competing phases and elements may have used any of our builds. Put on one zero, their energies agreed within 0.13 meV per atom in nine of ten, but about one magnetic run in fifty ended in another state."}, "notes": ["A learned potential took the relaxation's first steps, and DFT finished it. No distortion of lower symmetry was looked for, except any that an order of spins or orbitals brings, so the crystal may be unstable against one.", "The hull is built from a list of measured and predicted phases of these elements, in the same method. Most of those were relaxed by a learned potential and then loosely by DFT, which in a few left the potential's cell as it was.", "In our tests the cohesive energies of 22 transition metals missed by 0.4 eV per atom on average, and a compound carries its elements' errors in proportion.", "The states at the Fermi level are averaged over about 0.1 eV.", "A label such as Ti1 counts that element's sites, in the structure's order.", "The formation energy is relative to ω-Ti (lower in r²SCAN than its usual form), ferromagnetic fcc Ni and fcc Ag.", "Our list of phases has no other structure of this formula, so none was compared."], "caution": "Some of these results are doubtful; see the notes after them.", "values": {"formation_energy_eV_per_atom": -0.164, "energy_above_hull_meV_per_atom": 0, "cohesive_energy_eV_per_atom": 4.54, "band_gap_eV": 0.0, "states_at_fermi_level_per_eV_per_atom": 0.68, "unenhanced_sommerfeld_coefficient_mJ_per_K2_per_mol_of_atoms": 1.6, "density_g_per_cm3": 6.27, "volume_Å3_per_atom": 15.8, "magnetic_order": "antiferromagnetic", "kind_of_order_is_decided_in_this_method": false, "net_moment_μB_per_formula_unit": 0.0, "dimensions_of_bonding": 3, "is_polar": false, "nearest_neighbours_Å": {"Ti–Ni": 2.6, "Ti–Ti": 2.79, "Ti–Ag": 2.9}, "neighbours": {"Ti1": "8 Ti (4 at 2.79 and 4 at 2.97 Å) and 4 Ag at 2.90 Å", "Ti2": "4 Ni at 2.60 Å and 9 Ti (4 at 2.79, 4 at 2.97 and 1 at 3.08 Å)", "Ni": "8 Ti at 2.60 Å and 4 Ni at 2.97 Å", "Ag": "8 Ti at 2.90 Å and 4 Ag at 2.97 Å [cuboctahedron]"}, "lowest_mixture_of_other_formulas": [{"formula": "Ti8Ni3Ag", "space_group": "P4/mmm", "share_of_atoms": 0.667, "formation_energy_eV_per_atom": -0.222, "structure_is_by_analogy": true}, {"formula": "Ti2Ag", "space_group": "I4/mmm", "share_of_atoms": 0.333, "formation_energy_eV_per_atom": -0.043, "structure_is_from": "the Materials Project"}], "energy_above_that_mixture_meV_per_atom": -2}, "structure": {"cell": {"a": 2.965, "c": 10.784}, "sites": [["Ti", "2g", 0, 0, 0.3137], ["Ti", "2h", 0.5, 0.5, 0.143], ["Ni", "1a", 0, 0, 0], ["Ag", "1d", 0.5, 0.5, 0.5]], "relaxed_in": "r²SCAN", "before_relaxation": {"source": "a calculated one, made by putting other elements into a structure from the Materials Project or the Crystallography Open Database and relaxing it with the learned potential PET-OMat", "space_group": "P4/mmm", "cell": {"a": 2.971, "c": 10.883}, "sites": [["Ti", "2g", 0, 0, 0.313], ["Ti", "2h", 0.5, 0.5, 0.1438], ["Ni", "1a", 0, 0, 0], ["Ag", "1d", 0.5, 0.5, 0.5]]}}, "notes_on_the_results": {"notes": ["The relaxed crystal is itself among the listed phases, one from OQMD.", "The magnetic order is undecided, since the lowest states are too close to rank with confidence. Only some starts reach its moments, and DFT often gives such a metal moments that the real one lacks, so this one's may not be real."]}, "run_times": {"relaxation_and_ground_state": ["r²SCAN single point, 14 runs: from 7 s (6 atoms, 392 k-points, light settings) to 43 s (12 atoms, 216 k-points, spin-polarised, light settings) on 4 vCPUs (AMD EPYC), summing to 4.1 min.", "r²SCAN single point (12 atoms, 432 k-points, spin-polarised): 16 s on 16 vCPUs (AMD EPYC).", "r²SCAN relaxation (6 atoms, 392 k-points, 5 steps): 16 s on 4 vCPUs (AMD EPYC).", "r²SCAN relaxation, 2 runs: 9 s (6 atoms, 864 k-points, 4 steps) and 27 s (12 atoms, 432 k-points, spin-polarised, 5 steps) on 16 vCPUs (AMD EPYC).", "r²SCAN single point with band energies (12 atoms, 432 k-points, bands at 115 k-points, spin-polarised): 24 s on 16 vCPUs (AMD EPYC).", "Together these used 38 vCPU-minutes."]}}